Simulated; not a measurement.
{"formula": "Rb6BrCl5", "space_group": "C2/m", "property": "electric field gradients and quadrupole couplings", "method": {"name": "r²SCAN+rVV10", "program": "dft", "known_error": "In our tests on 74 crystals, 83 quadrupole couplings of various elements lay typically 10% from the measured ones, and within 25% four times in five, though small ones can be far off."}, "notes": ["The gradients are for atoms at rest. Vzz is the tensor's principal value of largest size. A coupling is the size of eQVzz/h, for the isotope's tabulated quadrupole moment Q (Stone, IAEA, INDC(NDS)-0833, 2021). A site's number counts its element's sites in the structure's order.", "The remaining notes are on the crystal's structure and ground state.", "The gap of a halide in r²SCAN+rVV10 is typically 25 to 35% too narrow, by our tests."], "structure": {"cell": {"a": 8.083, "b": 13.996, "c": 8.08, "beta": 109.49}, "sites": [["Rb", "4i", 0.2564, 0, 0.7461], ["Rb", "8j", 0.2447, 0.3294, 0.746], ["Br", "2a", 0, 0, 0], ["Cl", "2d", 0, 0.5, 0.5], ["Cl", "4g", 0, 0.333, 0], ["Cl", "4h", 0, 0.1645, 0.5]], "relaxed_in": "r²SCAN+rVV10", "starting_structure": "a calculated one from the Alexandria database"}, "values": {"sites": {"Rb1": {"Vzz_1e21_V_per_m2": -0.5, "asymmetry": 0.7, "isotope": "87Rb", "quadrupole_coupling_size_MHz": 1.61, "highest_NQR_line_MHz": 0.87}, "Rb2": {"Vzz_1e21_V_per_m2": -0.51, "asymmetry": 0.34, "isotope": "87Rb", "quadrupole_coupling_size_MHz": 1.64, "highest_NQR_line_MHz": 0.834}, "Br": {"Vzz_1e21_V_per_m2": -0.174, "asymmetry": 0.1, "isotope": "79Br", "quadrupole_coupling_size_MHz": 1.3, "highest_NQR_line_MHz": 0.649}, "Cl1": {"Vzz_1e21_V_per_m2": 0.42, "asymmetry": 0.66, "Vzz_axis": "along b", "isotope": "35Cl", "quadrupole_coupling_size_MHz": 0.827, "highest_NQR_line_MHz": 0.442}, "Cl2": {"Vzz_1e21_V_per_m2": 0.21, "asymmetry": 0.09, "Vzz_axis": "at 50° to its shortest bond (to Rb)", "isotope": "35Cl", "quadrupole_coupling_size_MHz": 0.424, "highest_NQR_line_MHz": 0.212}, "Cl3": {"Vzz_1e21_V_per_m2": 0.25, "asymmetry": 0.11, "Vzz_axis": "at 72° to its shortest bond (to Rb)", "isotope": "35Cl", "quadrupole_coupling_size_MHz": 0.503, "highest_NQR_line_MHz": 0.252}}}, "ground_state": {"method": "r²SCAN+rVV10", "program": "dft", "energy_above_hull_meV_per_atom": 7, "magnetic_order": "none"}, "notes_on_the_results": {"notes": ["By Löwdin's projections, Cl1's p orbital along the axis of Vzz holds 1.94 electrons, and the two across it 1.94 each on average; Cl2's p orbital along the axis of Vzz holds 1.94 electrons, and the two across it 1.94 each on average; Cl3's p orbital along the axis of Vzz holds 1.94 electrons, and the two across it 1.94 each on average. These counts move charge from anions to cations, so they compare only between sites with like neighbours, and to about 0.03 electron. In our tests an imbalance of under 0.2 electron followed the gradient poorly."]}, "run_times": {"this_property": ["r²SCAN+rVV10 single point with electric field gradients (12 atoms, 96 k-points): 9 s on 16 vCPUs (AMD EPYC).", "r²SCAN+rVV10 single point (12 atoms, 96 k-points): 12 s on 16 vCPUs (AMD EPYC).", "Together these used 5.6 vCPU-minutes."]}}